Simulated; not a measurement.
{"formula": "Cs4H2BrCl", "space_group": "P2/m", "property": "relaxed structure and formation energy", "method": {"name": "r²SCAN+rVV10", "program": "dft"}, "notes": ["A learned potential took the relaxation's first steps, and DFT finished it. No distortion of lower symmetry was looked for, except any that an order of spins or orbitals brings, so the crystal may be unstable against one.", "The hull is built from a list of measured and predicted phases of these elements, in the same method. Most of those were relaxed by a learned potential and then loosely by DFT, which in a few left the potential's cell as it was.", "The formation energy leaves out zero-point energy, which matters with so much hydrogen.", "A label such as Cs1 counts that element's sites, in the structure's order.", "The formation energy is relative to bcc Cs, H₂ molecules, solid Br₂ and Cl₂ molecules.", "Our list of phases has no other structure of this formula, so none was compared.", "The gap in r²SCAN+rVV10 is typically 20 to 30% too narrow, by our tests."], "structure": {"cell": {"a": 8.182, "b": 4.721, "c": 8.261, "beta": 109.27}, "sites": [["Cs", "2m", 0.2684, 0, 0.7837], ["Cs", "2n", 0.2477, 0.5, 0.222], ["H", "1a", 0, 0, 0], ["H", "1e", 0.5, 0.5, 0], ["Br", "1f", 0, 0.5, 0.5], ["Cl", "1g", 0.5, 0, 0.5]], "relaxed_in": "r²SCAN+rVV10", "before_relaxation": {"source": "a calculated one from the Alexandria database", "space_group": "P2/m", "cell": {"a": 8.391, "b": 4.836, "c": 8.446, "beta": 109.32}, "sites": [["Cs", "2m", 0.2664, 0, 0.7784], ["Cs", "2n", 0.2487, 0.5, 0.2267], ["H", "1a", 0, 0, 0], ["H", "1e", 0.5, 0.5, 0], ["Br", "1f", 0, 0.5, 0.5], ["Cl", "1g", 0.5, 0, 0.5]]}}, "values": {"formation_energy_eV_per_atom": -1.214, "energy_above_hull_meV_per_atom": 37, "cohesive_energy_eV_per_atom": 2.54, "band_gap_eV": 3.36, "gap_is_direct": false, "least_direct_gap_eV": 3.4, "density_g_per_cm3": 3.58, "volume_Å3_per_atom": 37.65, "magnetic_order": "none", "dimensions_of_bonding": 3, "is_polar": false, "nearest_neighbours_Å": {"Cs–H": 3.18, "Cs–Cl": 3.46, "Cs–Br": 3.53}, "neighbours": {"Cs1": "3 H (2 at 3.18 and 1 at 3.26 Å), 1 Cl at 3.47 Å and 2 Br at 3.53 Å [CsH₃ClBr₂ octahedron, uneven bonds, angles 84 to 96°]", "Cs2": "3 H (1 at 3.18 and 2 at 3.25 Å), 2 Cl at 3.46 Å and 1 Br at 3.53 Å [CsH₃Cl₂Br octahedron, uneven bonds, angles 85 to 94°]", "H1": "6 Cs (4 at 3.25 and 2 at 3.26 Å)", "H2": "6 Cs at 3.18 Å", "Br": "6 Cs at 3.53 Å", "Cl": "6 Cs (4 at 3.46 and 2 at 3.47 Å)"}, "lowest_mixture_of_other_formulas": [{"formula": "CsH", "space_group": "Pm-3m", "share_of_atoms": 0.5, "formation_energy_eV_per_atom": -0.3, "structure_is_from": "the Materials Project"}, {"formula": "CsBr", "space_group": "Pm-3m", "share_of_atoms": 0.25, "formation_energy_eV_per_atom": -2.06, "structure_is_from": "the Materials Project"}, {"formula": "CsCl", "space_group": "Pm-3m", "share_of_atoms": 0.25, "formation_energy_eV_per_atom": -2.341, "structure_is_from": "the Materials Project"}], "energy_above_that_mixture_meV_per_atom": 37}, "notes_on_the_results": {"notes": ["The CsH in the mixture lies 7 meV per atom below a measured form, which is in space group Fm-3m (COD 9008622).", "No moments survive from a start with parallel spins.", "The band gap is indirect, from the zone-boundary point k = (0.5, 0.5, 0) to the zone-boundary point k = (0, 0, 0.5). The least direct gap lies at the zone-boundary point k = (0, 0, 0.5). Here k is in the reciprocal axes of the conventional cell."], "on_the_method": {"known_error": "On compounds with a large volume per atom in our tests, it missed measured formation enthalpies by 0.06 eV per atom and volumes by 1.7% on average. Its competing phases and elements may have used any of our builds. Put on one zero, their energies agreed within 0.13 meV per atom in nine of ten, but about one magnetic run in fifty ended in another state."}}, "run_times": {"relaxation_and_ground_state": ["The learned potential PET-MAD, first guess at the structure, which DFT may not use (8 atoms): 15 s on 4 vCPUs (AMD EPYC).", "r²SCAN+rVV10 single point (8 atoms, 32 k-points, spin-polarised): 6 s on 4 vCPUs (AMD EPYC).", "r²SCAN+rVV10 relaxation (8 atoms, 32 k-points, 6 steps): 11 s on 4 vCPUs (AMD EPYC).", "r²SCAN+rVV10 relaxation (8 atoms, 120 k-points, 2 steps): 6 s on 16 vCPUs (Intel Xeon).", "r²SCAN+rVV10 single point with band energies (8 atoms, 32 k-points, bands at 90 k-points): 16 s on 16 vCPUs (Intel Xeon).", "r²SCAN+rVV10 single point with band energies (8 atoms, 32 k-points, bands at 46 k-points): 10 s on 4 vCPUs (AMD EPYC).", "Together these used 8.7 vCPU-minutes."]}}